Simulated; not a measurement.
{"formula": "Hf8In2C3N3", "space_group": "P-3m1", "property": "relaxed structure and formation energy", "method": {"name": "r²SCAN", "program": "dft", "known_error": "On alloys and other crystals with few anions or none in our tests, it missed measured formation enthalpies by 0.05 eV per atom and volumes by 1.5% on average. Its competing phases and elements may have used any of our builds. Put on one zero, their energies agreed within 0.13 meV per atom in nine of ten, but about one magnetic run in fifty ended in another state."}, "notes": ["A learned potential took the relaxation's first steps, and DFT finished it. No distortion of lower symmetry was looked for, except any that an order of spins or orbitals brings, so the crystal may be unstable against one.", "The values with spin–orbit coupling rest on a further run, with no atom moved. All the others leave it out.", "The hull is built from a list of measured and predicted phases of these elements, in the same method. Most of those were relaxed by a learned potential and then loosely by DFT, which in a few left the potential's cell as it was.", "In our tests the cohesive energies of 22 transition metals missed by 0.4 eV per atom on average, and a compound carries its elements' errors in proportion.", "The states at the Fermi level are averaged over about 0.1 eV.", "A label such as Hf1 counts that element's sites, in the structure's order.", "Our list of phases has no other structure of this formula, so none was compared."], "structure": {"cell": {"a": 3.274, "c": 25.149}, "sites": [["Hf", "2c", 0, 0, 0.1544], ["Hf", "2c", 0, 0, 0.3499], ["Hf", "2d", "1/3", "2/3", 0.0512], ["Hf", "2d", "1/3", "2/3", 0.4474], ["In", "2d", "1/3", "2/3", 0.2532], ["C", "1a", 0, 0, 0], ["C", "2d", "1/3", "2/3", 0.891], ["N", "1b", 0, 0, 0.5], ["N", "2d", "1/3", "2/3", 0.6013]], "relaxed_in": "r²SCAN", "before_relaxation": {"source": "a calculated one from the Open Quantum Materials Database", "space_group": "P-3m1", "cell": {"a": 3.278, "c": 25.176}, "sites": [["Hf", "2c", 0, 0, 0.1543], ["Hf", "2c", 0, 0, 0.35], ["Hf", "2d", "1/3", "2/3", 0.0513], ["Hf", "2d", "1/3", "2/3", 0.4475], ["In", "2d", "1/3", "2/3", 0.253], ["C", "1a", 0, 0, 0], ["C", "2d", "1/3", "2/3", 0.8911], ["N", "1b", 0, 0, 0.5], ["N", "2d", "1/3", "2/3", 0.6019]]}}, "values": {"formation_energy_eV_per_atom": -1.238, "energy_above_hull_meV_per_atom": 44, "cohesive_energy_eV_per_atom": 7.04, "band_gap_eV": 0.0, "states_at_fermi_level_per_eV_per_atom": 0.22, "unenhanced_sommerfeld_coefficient_mJ_per_K2_per_mol_of_atoms": 0.52, "density_g_per_cm3": 12.35, "volume_Å3_per_atom": 14.59, "magnetic_order": "none", "formation_energy_with_spin_orbit_eV_per_atom": -1.238, "band_gap_with_spin_orbit_eV": 0.0, "states_at_fermi_level_with_spin_orbit_per_eV_per_atom": 0.21, "dimensions_of_bonding": 3, "is_polar": false, "nearest_neighbours_Å": {"Hf–C": 2.21, "Hf–N": 2.25, "Hf–In": 3.08}, "neighbours": {"Hf1": "3 C at 2.21 Å, 3 In at 3.12 Å and 9 Hf (3 at 3.21 and 6 at 3.27 Å)", "Hf2": "3 N at 2.25 Å, 3 In at 3.08 Å and 9 Hf (3 at 3.10 and 6 at 3.27 Å)", "Hf3": "6 C (3 at 2.29 and 3 at 2.38 Å) and 12 Hf (3 at 3.20, 3 at 3.21 and 6 at 3.27 Å) [HfC₆ octahedron]", "Hf4": "6 N (3 at 2.25 and 3 at 2.31 Å) and 12 Hf (3 at 3.10, 3 at 3.25 and 6 at 3.27 Å) [HfN₆ octahedron]", "In": "6 Hf (3 at 3.08 and 3 at 3.12 Å) and 6 In at 3.27 Å [anticuboctahedron]", "C1 and C2": "6 Hf at 2.21 to 2.38 Å", "N1": "6 Hf at 2.31 Å", "N2": "6 Hf at 2.25 Å"}, "lowest_mixture_of_other_formulas": [{"formula": "Hf2InC", "space_group": "P6_3/mmc", "share_of_atoms": 0.5, "formation_energy_eV_per_atom": -0.819, "structure_is_from": "the Materials Project"}, {"formula": "HfN", "space_group": "P6_3/mmc", "share_of_atoms": 0.25, "formation_energy_eV_per_atom": -1.918, "structure_is_from": "OQMD"}, {"formula": "Hf2CN", "space_group": "I4_1/amd", "share_of_atoms": 0.25, "formation_energy_eV_per_atom": -1.568, "structure_is_from": "our own calculations"}], "energy_above_that_mixture_meV_per_atom": 44}, "notes_on_the_results": {"notes": ["Through its 0 to 6 C and 0 to 6 N, each Hf shares edges with 3 to 12 Hf, and corners with 6 to 9 Hf (Hf–C/N–Hf 93 to 180°). That count leaves out In.", "The formation energy is relative to hcp Hf, tetragonal In, graphite and N₂ molecules.", "The HfN in the mixture lies 39 meV per atom below a measured form, which is in space group Fm-3m (COD 1539063).", "No lower state came from starting with parallel spins."]}, "run_times": {"relaxation_and_ground_state": ["The learned potential PET-MAD, first guess at the structure, which DFT may not use (16 atoms): 11 s on 4 vCPUs (AMD EPYC).", "r²SCAN single point, 2 runs (16 atoms): 15 s (225 k-points, light settings) and 27 s (49 k-points, spin-polarised) on 4 vCPUs (Intel Xeon).", "r²SCAN single point, 3 runs (16 atoms): from 5 s to 9 s (both of those: 225 k-points, spin-polarised, light settings) on 16 vCPUs, summing to 21 s.", "r²SCAN relaxation (16 atoms, 225 k-points, 5 steps): 31 s on 16 vCPUs (Intel Xeon).", "r²SCAN single point with band energies (16 atoms, 288 k-points, bands at 102 k-points): 18 s on 16 vCPUs (Intel Xeon).", "r²SCAN single point with density of states (16 atoms, 144 k-points, 1,152-point k-mesh for the density of states): 27 s on 16 vCPUs (Intel Xeon).", "r²SCAN+SOC single point with density of states (16 atoms, 144 k-points, 1,152-point k-mesh for the density of states): 51 s on 16 vCPUs (Intel Xeon).", "Together these used 43 vCPU-minutes."]}}